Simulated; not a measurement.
{"formula": "Ta4Nb3Re", "space_group": "P4/mmm", "property": "optical response and colour of a metal", "method": {"name": "r²SCAN", "program": "dft", "known_error": "In our tests on 21 metals, its reflectance near 633 nm missed the measured one by 4 percentage points in the median, but by 19 to 28 in copper, TiN and AuAl₂, and in an earlier test by 38 in VN."}, "notes": ["The spectrum is that of independent particles, without local fields or spin–orbit coupling. The free electrons' damping isn't calculated, but taken as 0.1 eV. The transitions between bands are smeared by 0.1 eV, and their lifetimes, which would smooth peaks and dips, are left out.", "A reflectance is a flat surface's at normal incidence, and the colour is that of its mirror reflection in daylight. They and ε are means over polarisations. The film is free-standing and has that mean ε, and the sunlight is AM1.5G. The sphere is far smaller than the wavelength, and a value for a range is a mean over photon energy.", "The lowest plasmon is taken as the first energy at which ε₁ rises through zero with an ε₂ under 2, or under 5 if that zero is sharp. The strongest peak of energy loss can lie far higher. Over 8 eV ε₁ often grazes zero, so the plasmon can be many eV wide, and another zero could have counted. Its energy hasn't been tested against measurement."], "values": {"unscreened_plasma_energy_of_free_electrons_eV": 7.02, "least_unscreened_plasma_energy_over_polarisations_eV": 5.16, "polarisation_of_plasmon_and_onset": "across c", "lowest_plasmon_eV": 22.58, "interband_onset_eV": null, "reflectance_percent": {"450 nm": 51, "550 nm": 51, "633 nm": 53, "650 nm": 54}, "permittivity_at_633_nm": {"ε1": -1.5, "ε2": 18}, "interband_ε2": {"0.5 eV": 74, "0.75 eV": 28, "1 eV": 20, "1.25 eV": 16, "1.5 eV": 16, "2 eV": 17, "3 eV": 17, "5 eV": 20}, "plasmonic_quality_−ε1/ε2_at_633_nm": 0.08, "colour_CIELAB": {"L*": 77, "a*": 1, "b*": 0, "C*": 1}, "sunlight_absorbed_by_an_opaque_piece_percent": 35, "daylight_through_a_10_nm_film_percent": 24, "width_of_hyperbolic_range_eV": 0.0, "absorption_of_a_small_sphere_in_water_um2_per_um3": {"400 to 700 nm": 13, "700 to 1350 nm": 5.3}, "mean_interband_ε2_from_800_to_2500_nm": 25}, "structure": {"cell": {"a": 3.25, "c": 13.261}, "sites": [["Ta", "2g", 0, 0, 0.1277], ["Ta", "2g", 0, 0, 0.3823], ["Nb", "1c", 0.5, 0.5, 0], ["Nb", "2h", 0.5, 0.5, 0.2524], ["Re", "1d", 0.5, 0.5, 0.5]], "relaxed_in": "r²SCAN", "starting_structure": "a calculated one from the Alexandria database"}, "ground_state": {"method": "r²SCAN", "program": "dft", "energy_above_hull_meV_per_atom": 24, "magnetic_order": "none"}, "notes_on_the_results": {"notes": ["The free electrons' plasma energy is 7.02 eV (7.8 across c and 5.2 along c). The plasmon is given for light polarised across c, where the crystal conducts best. That polarisation's ε₁ first rises through zero at 2.11 eV, but with an ε₂ of 17 that is too damped to count as a plasmon. The lowest zero that is sharp, or has little loss, is the plasmon at 22.58 eV.", "Up to 8 eV, the mean ε₂ of the transitions between bands has a local peak of 21 at 5.1 eV. For light polarised across c, the ε₂ of the transitions between bands is already over 1 at 0.3 eV, the lowest energy that is looked at, so no onset is given. A clear window, in which it stays under 1 just above the plasmon, is looked for only where the plasmon lies under 5 eV.", "At 633 nm, by axis, ε is −2.5 + 18i across c and 0.56 + 18i along c. Depending on the polarisation, it reflects 55% across c and 51% along c, a contrast of 3 points by the unrounded values.", "The absorption of a small sphere of it in water has no strong, clear peak between 0.5 and 5 eV. The sphere's plasmon needs ε₁ near −3.5 and a small ε₂.", "From 3.65 eV to 4.02 eV, ε₁ is negative for one polarisation and positive for another, and that is the widest of several such stretches. But to count as hyperbolic it has to be larger in size than ε₂ in both, and no such range is 0.05 eV wide. Within that stretch it comes nearest at 3.84 eV, where ε is −0.47 + 16i across c and 2.5 + 15i along c."]}, "run_times": {"this_property": ["r²SCAN single point with independent-particle optics (8 atoms, 484 k-points, 242-point k-mesh for the optics, 138 bands, k·p interpolation between the k-points): 2.5 min on 4 vCPUs (Intel Xeon)."]}}